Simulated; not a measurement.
{"formula": "CuGa3As2Te2", "space_group": "P-4m2", "property": "point defect", "of": {"defect": "C on As's site"}, "method": {"name": "DD-RSH-CAM supercell at one k-point, with the atoms held where r²SCAN+rVV10 left them after a search in PBEsol, and corrected for its size", "program": "VASP 6.6.1, with our DFT code for the band gap and the permittivities, and pydefect 0.10.1 for the correction", "known_error": "Four deep acceptors' levels were 0.4 to 1.2 eV deeper than measured."}, "notes": ["Those differ slightly, which adds to the error of any difference between the runs, and can by itself fail a check.", "Charges from +1 to −1 were calculated, in a supercell of 64 atoms whose images lie 11.6 Å apart. There, at one mean-value k-point, away from Γ, VASP relaxed eight defect structures with PBEsol, and then, with r²SCAN+rVV10, the best at each charge that the defect held. A relaxation stops, often at its first step in the second functional, once it is predicted to gain under 4 meV more in the first or 8 meV in the second, and that gain is counted. One that runs out of steps may have up to 50 meV left. The size correction (after Kumagai and Oba) uses a static permittivity of 12.3 to 12.5 by axis, from our DFT code's perturbation theory with r²SCAN. That functional gives this crystal a direct gap of only 0.42 eV, so the permittivity is a rough one, from a coarse k-mesh that avoids the points of high symmetry.", "Only the nearest neighbours are listed, so longer bonds may be left out.", "A shallow level's depth isn't the hybrid's own, since the model takes its mass and permittivity from the study in r²SCAN.", "The remaining notes are on the crystal's structure and ground state.", "r²SCAN+rVV10 puts Cu's and Ag's filled d levels too high, so such a compound's gap is typically 0.6 to 1.1 eV too narrow, and can close.", "With spin–orbit coupling a gap in r²SCAN+rVV10 is usually too narrow, so it needn't be nearer the real one than the gap without."], "caution": "Some of these results are doubtful; see the notes after them.", "structure": {"cell": {"a": 4.098, "c": 11.733}, "sites": [["Cu", "1a", 0, 0, 0], ["Ga", "1d", 0, 0, 0.5], ["Ga", "2f", 0.5, 0.5, 0.2653], ["As", "2g", 0, 0.5, 0.3822], ["Te", "2g", 0, 0.5, 0.8742]], "relaxed_in": "r²SCAN+rVV10", "starting_structure": "a calculated one, made by putting other elements into a structure from the Materials Project or the Crystallography Open Database and relaxing it with the learned potential PET-OMat"}, "values": {"host_band_gap_eV": 1.15, "stable_charges": [0, -1], "transition_levels": [{"charges": "0/-1", "above_valence_band_eV": 0.04, "below_conduction_band_eV": 1.11, "kind": "shallow acceptor"}]}, "ground_state": {"method": "r²SCAN+rVV10", "program": "our DFT code", "energy_above_hull_meV_per_atom": 16, "magnetic_order": "none"}, "notes_on_the_results": {"notes": ["VASP then ran DD-RSH-CAM on two of the defect's structures and on the perfect cell, with the atoms held. Those are the states that were stable in r²SCAN or might become so, and the hybrid hasn't tested any other charge. The valence-band top is the perfect cell's highest level, moved by r²SCAN's step from its k-point to the true top, and the gap of 1.1 eV is DD-RSH-CAM's by our DFT code. These values leave out spin–orbit coupling, which narrows the ground state's gap by 0.12 eV. DD-RSH-CAM's share of exact exchange falls from 100% at short range to 8% at long range, which is the inverse of the crystal's electronic permittivity, and is half way between at 0.4 Å. In our tests DD-RSH-CAM gives Cu₂O its measured gap, but makes those of CuCl, CuBr and CuI 0.5 to 0.8 eV too wide.", "As the Fermi level rises through the gap, the defect's charge goes from 0 to −1. (0/−1) is shallow: no deeper state of its hole was found, and a hydrogen-like model with a calculated band mass of 0.4 free-electron masses binds it by roughly 0.035 eV. No positive state was found to be stable in the gap.", "Counting from the valence-band top, the study from r²SCAN+rVV10's energies, in HSE06's gap of 0.9 eV, has (0/−1) shallow, about 0.035 eV from the valence-band top by a hydrogen-like model.", "At a charge of −1, it has 4 Ga at 2.05 Å, where As had 4 Ga at 2.47 Å.", "In DD-RSH-CAM some of the charge is in a band at a charge of 0, so that state is left out.", "These further numbers aren't settled. A state at a charge of 0 isn't counted, since some of the charge is in a band. If it is counted, then by DD-RSH-CAM's own states, at 0 and −1, (0/−1) lies 0.13 eV above the valence-band top. The energy of so spread a hole depends on the cell. At its one k-point, the perfect crystal's highest filled level lies 0.13 eV below the valence-band top, and the hole gains up to 0.13 eV by exchange with itself."]}, "run_times": {"this_property": ["Our DFT code, r²SCAN DFPT permittivity and Born charges with their ground state (8 atoms, 196 k-points, further k-points of its own for the field's response): 2.9 min on 4 vCPUs (AMD EPYC 9R45).", "Our DFT code, RPA@r²SCAN dielectric matrix at one q-point with its ground state (8 atoms, 4 k-points, 822 empty bands, 150 eV screening cutoff): 16 s on 16 vCPUs (AMD EPYC).", "Our DFT code, DD-RSH-CAM single point (8 atoms, 147 k-points): 79 s on 16 vCPUs (AMD EPYC).", "Our DFT code, DD-RSH-CAM's screened stand-in single point with band energies (8 atoms, 147 k-points, bands at 3 k-points): 2.4 min on 16 vCPUs (AMD EPYC).", "Our DFT code, r²SCAN single point, 2 runs (8 atoms): 11 s (50 k-points) and 14 s (196 k-points) on 4 vCPUs (AMD EPYC).", "Our DFT code, r²SCAN single point with band energies, 3 runs (8 atoms): from 11 s (147 k-points, bands at 4 k-points) to 30 s (128 k-points, bands at 85 k-points) on 4 vCPUs (AMD EPYC), summing to 54 s.", "Our DFT code, HSE06 single point with band energies (8 atoms, 147 k-points, bands at 3 k-points): 2.0 min on 16 vCPUs (AMD EPYC).", "Our DFT code, HSE06 single point (8 atoms, 147 k-points): 60 s on 16 vCPUs (AMD EPYC).", "Our DFT code, r²SCAN DFPT permittivity and Born charges with their ground state (8 atoms, 50 k-points): 6.3 min on 4 vCPUs (AMD EPYC).", "Our DFT code, r²SCAN DFPT Γ-point phonons with their ground state (8 atoms, 50 k-points): 22 min on 4 vCPUs (AMD EPYC).", "pydefect, finite-size charge corrections, 8 runs: 2 to 3 s each on 4 vCPUs (AMD EPYC), summing to 19 s.", "Its runs, timed or not, include those on the perfect crystal, and the semilocal search for the defect's structures."]}}